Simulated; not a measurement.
{"formula": "Ir4Ge3Si", "space_group": "Pm", "property": "relaxed structure and formation energy", "method": {"name": "r²SCAN", "program": "our DFT code", "known_error": "On alloys and other crystals with few anions or none in our tests, it missed measured formation enthalpies by 0.05 eV per atom and volumes by 1.5% on average. Its competing phases and elements may have used any of our builds. Put on one zero, their energies agreed within 0.13 meV per atom in nine of ten, but about one magnetic run in fifty ended in another state."}, "notes": ["A learned potential took the relaxation's first steps, and DFT finished it. No distortion of lower symmetry was looked for, except any that an order of spins or orbitals brings, so the crystal may be unstable against one.", "The values with spin–orbit coupling rest on a further run, with no atom moved. All the others leave it out. In our tests on six compounds, our DFT code and VASP differed by 0.01 eV per atom on average in the coupling's effect on the formation energy.", "The hull is built from a list of measured and predicted phases of these elements, in the same method. Most of those were relaxed by a learned potential and then loosely by DFT, which in a few left the potential's cell as it was.", "In our tests the cohesive energies of 22 transition metals missed by 0.4 eV per atom on average, and a compound carries its elements' errors in proportion.", "The states at the Fermi level are averaged over about 0.1 eV.", "A label such as Ir1 counts that element's sites, in the structure's order.", "The formation energy is relative to fcc Ir, diamond Ge and diamond Si.", "Our list of phases has no other structure of this formula, so none was compared."], "values": {"formation_energy_eV_per_atom": -0.426, "energy_above_hull_meV_per_atom": 29, "cohesive_energy_eV_per_atom": 6.03, "band_gap_eV": 0.0, "states_at_fermi_level_per_eV_per_atom": 0.53, "unenhanced_sommerfeld_coefficient_mJ_per_K2_per_mol_of_atoms": 1.24, "density_g_per_cm3": 13.79, "volume_Å3_per_atom": 15.28, "magnetic_order": "none", "formation_energy_with_spin_orbit_eV_per_atom": -0.402, "band_gap_with_spin_orbit_eV": 0.0, "states_at_fermi_level_with_spin_orbit_per_eV_per_atom": 0.55, "dimensions_of_bonding": 3, "is_polar": true, "nearest_neighbours_Å": {"Ir–Si": 2.41, "Ir–Ge": 2.45}, "neighbours": {"Ir1": "2 Si at 2.41 Å, 4 Ge (1 at 2.49, 1 at 2.50 and 2 at 2.62 Å) and 2 Ir at 2.77 and 2.88 Å", "Ir2": "4 Ge (1 at 2.48, 2 at 2.49 and 1 at 2.55 Å), 2 Si at 2.58 Å and 4 Ir (1 at 2.77, 1 at 2.88 and 2 at 3.07 Å)", "Ir3": "5 Ge (2 at 2.45, 1 at 2.49 and 2 at 2.59 Å), 1 Si at 2.50 Å and 2 Ir at 2.81 and 2.87 Å", "Ir4": "1 Si at 2.43 Å, 5 Ge (2 at 2.48 and 3 at 2.59 Å) and 4 Ir (1 at 2.81, 1 at 2.87 and 2 at 3.07 Å)", "Ge1 and Ge3": "6 Ir at 2.48 to 2.62 Å and 2 Ge at 2.92 Å", "Ge2": "6 Ir at 2.45 to 2.59 Å and 2 Si at 2.89 Å", "Si": "6 Ir at 2.41 to 2.58 Å and 2 Ge at 2.89 Å"}, "shortest_distances_of_other_pairs_Å": {"Si–Si": 3.52}, "lowest_mixture_of_other_formulas": [{"formula": "Ir4Ge5", "space_group": "P-4c2", "share_of_atoms": 0.562, "formation_energy_eV_per_atom": -0.355, "structure_is_from": "the Materials Project"}, {"formula": "Ir3Si2", "space_group": "P-3m1", "share_of_atoms": 0.312, "formation_energy_eV_per_atom": -0.68, "structure_is_by_analogy": true}, {"formula": "IrGe", "space_group": "Pnma", "share_of_atoms": 0.125, "formation_energy_eV_per_atom": -0.335, "structure_is_from": "the Materials Project"}], "energy_above_that_mixture_meV_per_atom": 29}, "structure": {"cell": {"a": 5.56, "b": 3.517, "c": 6.252, "beta": 89.94}, "sites": [["Ir", "1a", 0, 0, 0], ["Ir", "1a", 0.4898, 0, 0.9203], ["Ir", "1b", -0.0016, 0.5, 0.4274], ["Ir", "1b", 0.4931, 0.5, 0.5178], ["Ge", "1a", 0.3052, 0, 0.2936], ["Ge", "1a", 0.8066, 0, 0.6409], ["Ge", "1b", 0.6874, 0.5, 0.1403], ["Si", "1b", 0.1832, 0.5, 0.7917]], "relaxed_in": "r²SCAN", "before_relaxation": {"source": "a calculated one from the Open Quantum Materials Database", "space_group": "Pm", "cell": {"a": 5.621, "b": 3.491, "c": 6.355, "beta": 90.02}, "sites": [["Ir", "1a", 0, 0, 0], ["Ir", "1a", 0.4895, 0, 0.9176], ["Ir", "1b", 0.0035, 0.5, 0.4263], ["Ir", "1b", 0.4974, 0.5, 0.5177], ["Ge", "1a", 0.3081, 0, 0.2886], ["Ge", "1a", 0.8094, 0, 0.6435], ["Ge", "1b", 0.6901, 0.5, 0.1432], ["Si", "1b", 0.1864, 0.5, 0.7878]]}}, "notes_on_the_results": {"notes": ["The relaxed crystal is itself among the listed phases, one from OQMD.", "No lower state came from starting with parallel spins."]}, "run_times": {"relaxation_and_ground_state": ["The learned potential PET-MAD, first guess at the structure, which DFT may not use (8 atoms): 13 s on 4 vCPUs (AMD EPYC).", "Our DFT code, r²SCAN single point, 4 runs (8 atoms): from 24 s (80 k-points, spin-polarised) to 47 s (280 k-points, spin-polarised, light settings) on 4 vCPUs (Intel Xeon), summing to 2.1 min.", "Our DFT code, r²SCAN single point (8 atoms, 672 k-points): 8 s on 16 vCPUs (AMD EPYC).", "Our DFT code, r²SCAN relaxation, 2 runs (8 atoms, 6 steps): 9 s (320 k-points) and 23 s (672 k-points) on 16 vCPUs (AMD EPYC).", "Our DFT code, r²SCAN single point with band energies (8 atoms, 360 k-points, bands at 492 k-points): 13 s on 16 vCPUs (AMD EPYC).", "Our DFT code, r²SCAN single point with density of states (8 atoms, 160 k-points, 1,280-point k-mesh for the density of states): 15 s on 16 vCPUs (AMD EPYC).", "Our DFT code, r²SCAN+SOC single point with density of states (8 atoms, 160 k-points, 1,280-point k-mesh for the density of states): 45 s on 16 vCPUs (Intel Xeon).", "Together these used 39 vCPU-minutes."]}}